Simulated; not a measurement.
{"formula": "LaY3Mg", "space_group": "C2/m", "property": "magnetic ground state among collinear orders", "method": {"name": "r²SCAN", "program": "dft", "known_error": "On metals with no moment on V to Ni or in an f shell in our tests, it told rightly whether a magnet has a net moment or is an antiferromagnet in 4 of 7, gave moments to 7 of 18 that have no magnetic order, and made weak magnets' moments several times too large. Its competing phases and elements may have used any of our builds. Put on one zero, their energies agreed within 0.13 meV per atom in nine of ten, but about one magnetic run in fifty ended in another state."}, "notes": ["The moments are spins alone, and a site's is that within a sphere whose radius is about 0.4 of its atom's shortest bond.", "A label such as Y1 counts that element's sites, in the structure's order.", "r²SCAN can give a metal moments that are too large, or that the real one lacks, and can choose the wrong order."], "caution": "Some of these results are doubtful; see the notes after them.", "structure": {"cell": {"a": 13.328, "b": 3.788, "c": 12.9, "beta": 93.27}, "sites": [["La", "4i", 0.2344, 0, 0.2523], ["Y", "4i", 0.0347, 0, 0.6871], ["Y", "4i", 0.1443, 0, 0.9514], ["Y", "4i", 0.3641, 0, 0.5208], ["Mg", "4i", 0.4512, 0, 0.873]], "relaxed_in": "r²SCAN", "starting_structure": "a calculated one from the Alexandria database"}, "values": {"magnetic_order": "antiferromagnetic", "kind_of_order_is_decided_in_this_method": true, "net_moment_μB_per_formula_unit": 0.0, "site_moments_μB": {"La": [0.15, -0.15], "Y1": [0.16, -0.16], "Y2": [0.08, -0.08], "Y3": [0.32, -0.32]}, "list_of_orders": [{"order": "the ground state's order (spins opposed in half of the Y1–Y3 pairs at 3.59 Å)", "energy_meV_per_magnetic_atom": -20}, {"order": "spins opposed in none of the Y2–Y2 pairs at 3.57 Å and all of the Y2–Y3 pairs at 6.37 Å (no moment on La)", "energy_meV_per_magnetic_atom": -15.2}, {"order": "spins opposed in none of the Y1–Y3 pairs at 3.59 Å, all of the La–Y2 pairs at 3.94 Å and all of the Y2–Y3 pairs at 6.37 Å", "energy_meV_per_magnetic_atom": -9.0}, {"order": "parallel spins", "energy_meV_per_magnetic_atom": 0}, {"order": "spins opposed in all of the Y2–Y2 pairs at 3.57 Å, none of the Y1–Y3 pairs at 3.59 Å, none of the Y1–Y2 pairs at 3.67 Å, all of the La–Y2 pairs at 3.94 Å and none of the Y2–Y3 pairs at 6.37 Å", "energy_meV_per_magnetic_atom": 12.7}]}, "ground_state": {"method": "r²SCAN", "program": "dft", "energy_above_hull_meV_per_atom": 31}, "notes_on_the_results": {"notes": ["By their coarse meshes of k-points, the list's energies can be several meV off.", "Spins are parallel out to 3.60 Å, and opposed in all of the Y3–Y3 pairs at 3.69 Å and in none at 3.79 Å. That leaves out the Y atoms with smaller moments. The spins form (100) layers 3.0 to 3.6 Å apart, two up and two down.", "This is the lowest state found from 41 collinear starts. The list's distances and energies, per magnetic atom, are from rougher runs with fewer k-points, on the structure relaxed from parallel spins. With the two compared states relaxed and with the full k-points, this state lies 26 meV per magnetic atom below the state that parallel spins led to. The list leaves out further states, from −8.4 up. The atoms that count as magnetic here are 1/3 of the Y."]}}